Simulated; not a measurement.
{"formula": "KLi6RuO6", "space_group": "R-3m", "property": "orbital make-up of the electronic states", "method": {"name": "r²SCAN, with Löwdin's projections of the states", "program": "our DFT code", "known_error": "In our tests on 61 crystals, our DFT code and VASP agreed within 0.05 eV on a centre and 1 point on a share nine times in ten, but another choice of orbitals often changes a share by 10 to 60% of itself, and typically moves a centre by 0.1 eV, or by 0.3 for an early metal's d and 0.7 for a metal's p."}, "notes": ["Our DFT code projects the states on free atoms' orbitals, made orthogonal by Löwdin's method, and our own script averages over energy, so counts and shares are approximate.", "A shell's centre is the mean energy of the middle 80% of its filled states, over all its element's atoms, and its marks are the means around their 10% and 90% points. Its count includes its share of the bonds, so a formally empty shell has one too.", "What a shell has below the lowest energy that is counted, as in the 2s bands of N, O and F, is left out, so its count can be short.", "Energies are from the valence-band top, and states are counted down to −12 eV, or −17 for K 3p. A shell may have gaps between its marks, so its centre is a mean and needn't be a level. Weight in a distant band can pull a mark far out, and the centre too.", "The shares of the highest filled and the lowest empty state are means over any states that are degenerate with them. Those within 0.3 eV can differ, since a flatter band nearby can outweigh that state.", "The rest of the states lies in shells that aren't named, such as most elements' outer s, or in no orbital, as between the atoms. Most metals' empty p shells aren't projected on, so their neighbours' counts and shares take in part of that weight.", "The remaining notes are on the crystal's structure and ground state.", "r²SCAN can choose the wrong magnetic order, or give one to a crystal that really has none."], "caution": "The crystal's structure or ground state is in some doubt; see the notes after the results.", "values": {"filled_shells": {"K 3p": {"electrons_per_atom": 5.9, "centre_eV": -13.09, "lower_mark_eV": -13.2, "upper_mark_eV": -12.9}, "Ru 4d": {"electrons_per_atom": 5.5, "centre_eV": -3.8, "lower_mark_eV": -5.1, "upper_mark_eV": -0.1}, "O 2p": {"electrons_per_atom": 5.2, "centre_eV": -2.15, "lower_mark_eV": -4.5, "upper_mark_eV": -0.7}}, "shares_within_0.3_eV_of_the_valence_band_top_percent": {"O 2p": 57, "Ru 4d": 38, "the rest": 5}, "shares_within_0.3_eV_of_the_conduction_band_bottom_percent": {"Ru 4d": 65, "O 2p": 31, "the rest": 5}, "shares_of_the_highest_filled_state_percent": {"O 2p": 61, "Ru 4d": 35, "the rest": 4}, "shares_of_the_lowest_empty_state_percent": {"Ru 4d": 64, "O 2p": 29, "the rest": 7}}, "structure": {"cell": {"a": 8.136, "c": 7.091}, "sites": [["K", "3a", 0, 0, 0], ["Li", "18g", 0.3395, 0, 0.5], ["Ru", "3b", 0, 0, 0.5], ["O", "18h", 0.1172, 0.8828, 0.6555]], "relaxed_in": "r²SCAN", "starting_structure": "a calculated one from the Open Quantum Materials Database"}, "ground_state": {"method": "r²SCAN", "program": "our DFT code", "energy_above_hull_meV_per_atom": 0, "magnetic_order": "antiferromagnetic"}, "notes_on_the_results": {"notes": ["The highest energy at which K 3p holds most of the states is −12.91 eV, and the next band begins 7.60 eV above that.", "The remaining notes are on the crystal's structure and ground state.", "Without a U, the gap in r²SCAN of a compound with moments on an open d shell can be several times too narrow.", "The ground state leaves out spin–orbit coupling, which is strong on Ru, and can change or remove the moments, and with them the order and any gap."]}, "run_times": {"this_property": ["Our DFT code, r²SCAN single point with density of states (28 atoms, 4×4×4 k-mesh, 9×9×9 k-mesh for the density of states, spin-polarised): 42 s on 16 vCPUs (Intel Xeon)."]}}